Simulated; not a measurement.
{"formula": "HfO2", "space_group": "P2_12_12", "property": "relaxed structure and formation energy", "method": {"name": "r²SCAN", "program": "dft", "known_error": "On oxides and halides in our tests, it missed measured formation enthalpies by 0.07 eV per atom and volumes by 1% on average. Its competing phases and elements may have used any of our builds. Put on one zero, their energies agreed within 0.13 meV per atom in nine of ten, but about one magnetic run in fifty ended in another state."}, "notes": ["A learned potential took the relaxation's first steps, and DFT finished it. No distortion of lower symmetry was looked for, except any that an order of spins or orbitals brings, so the crystal may be unstable against one.", "The values with spin–orbit coupling rest on a further run, with no atom moved. All the others leave it out.", "The hull is built from a list of measured and predicted phases of these elements, in the same method. Most of those were relaxed by a learned potential and then loosely by DFT, which in a few left the potential's cell as it was.", "In our tests the cohesive energies of 22 transition metals missed by 0.4 eV per atom on average, and a compound carries its elements' errors in proportion.", "A label such as O1 counts that element's sites, in the structure's order.", "The formation energy is relative to hcp Hf and O₂ molecules.", "The gap in r²SCAN is typically 20 to 30% too narrow, by our tests."], "caution": "Some of these results are doubtful; see the notes after them.", "values": {"formation_energy_eV_per_atom": -3.721, "energy_above_hull_meV_per_atom": 81, "cohesive_energy_eV_per_atom": 7.74, "band_gap_eV": 4.73, "gap_is_direct": true, "least_direct_gap_eV": 4.73, "density_g_per_cm3": 10.72, "volume_Å3_per_atom": 10.86, "magnetic_order": "none", "formation_energy_with_spin_orbit_eV_per_atom": -3.716, "band_gap_with_spin_orbit_eV": 4.73, "least_direct_gap_with_spin_orbit_eV": 4.73, "dimensions_of_bonding": 3, "is_polar": false, "nearest_neighbours_Å": {"Hf–O": 2.0}, "neighbours": {"Hf": "7 O at 2.00 to 2.45 Å [1 more O at 2.90 Å]", "O1": "4 Hf (2 at 2.15 and 2 at 2.19 Å)", "O2": "4 Hf (2 at 2.12 and 2 at 2.18 Å)", "O3": "3 Hf (1 at 2.00, 1 at 2.09 and 1 at 2.45 Å, the nearest two 134° apart)"}, "shortest_distances_of_other_pairs_Å": {"Hf–Hf": 3.28}, "lowest_mixture_of_other_formulas": [{"formula": "Hf7O13", "space_group": "P-1", "share_of_atoms": 0.952, "formation_energy_eV_per_atom": -3.582, "structure_is_by_analogy": true}, {"formula": "O2", "space_group": "C2/m", "share_of_atoms": 0.048, "formation_energy_eV_per_atom": -0.028, "structure_is_from": "the Materials Project"}], "energy_above_that_mixture_meV_per_atom": -308}, "measured": ["Measured on HfO2 (P21/c): band gap 5.9 eV.", "Measured on HfO2 (phase not stated): band gap 6.0 eV.", "Measured on HfO2 (monoclinic, P21/c): band gap 5.7 eV.", "Measured on HfO2 (phase not stated): cohesive energy 7.815 eV per atom (heats of formation).", "Measured on HfO2 (monoclinic, P21/c): cohesive energy 7.6959 eV per atom (0 K).", "Measured on HfO2 (monoclinic, P21/c): cohesive energy 7.81 eV per atom (atomization enthalpy at 298 K, thermochemical cycle).", "Measured on HfO2 (phase not stated): density 10.2 g/cm³.", "Measured on HfO2 (tetragonal, P42/nmc): density 10 g/cm³.", "Measured on HfO2 (phase not stated): formation enthalpy -1120 kJ/mol (298 K).", "Measured on HfO2 (monoclinic, P21/c): formation enthalpy -1144.7 kJ/mol (298 K).", "Measured on HfO2 (phase not stated): formation enthalpy -271.5 kcal/mol, or -3.924 eV/atom (298 K).", "Measured on HfO2 (phase not stated): smallest direct gap 5.9 eV.", "Measured on HfO2 (P21/c): volume 11.53 Å³/atom (diffraction)."], "structure": {"cell": {"a": 5.007, "b": 5.251, "c": 4.959}, "sites": [["Hf", "4c", 0.2344, 0.2181, 0.2282], ["O", "2a", 0, 0, 0.9341], ["O", "2b", 0, 0.5, 0.0326], ["O", "4c", 0.2175, 0.8553, 0.3987]], "relaxed_in": "r²SCAN", "before_relaxation": {"source": "a calculated one from the Materials Project", "space_group": "P2_12_12", "cell": {"a": 5.08, "b": 5.165, "c": 4.891}, "sites": [["Hf", "4c", 0.2226, 0.2182, 0.2279], ["O", "2a", 0, 0, 0.9244], ["O", "2b", 0, 0.5, 0.0109], ["O", "4c", 0.1868, 0.8364, 0.3955]]}}, "notes_on_the_results": {"notes": ["Through its 7 O, Hf shares a face with 1 Hf, edges with 4 Hf, and corners with 7 Hf.", "The crystal lies 81 meV per atom above another structure of this formula, a measured one (COD 1528988) in space group P2_1/c. That structure has a formation energy of −3.802 eV per atom and 11.6 Å³ per atom, and is listed with 12 atoms in its primitive cell. On its own mesh of k-points, that structure's gap is 4.6 eV in r²SCAN.", "No moments survive from a start with parallel spins.", "The band gap is direct, at the zone-boundary point k = (0, 0, 0.5). Here k is in the reciprocal axes of the conventional cell."]}, "run_times": {"relaxation_and_ground_state": ["The learned potential PET-MAD, first guess at the structure, which DFT may not use (12 atoms): 11 s on 4 vCPUs (AMD EPYC).", "r²SCAN single point, 3 runs (12 atoms): from 7 s (54 k-points) to 18 s (300 k-points) on 4 vCPUs (AMD EPYC), summing to 42 s.", "r²SCAN relaxation (12 atoms, 96 k-points, 12 steps): 40 s on 4 vCPUs (AMD EPYC).", "r²SCAN single point with band energies, 2 runs (12 atoms, 96 k-points): 13 s (bands at 18 k-points) and 25 s (bands at 110 k-points) on 4 vCPUs (AMD EPYC).", "r²SCAN+SOC single point with band energies (12 atoms, 54 k-points, bands at 11 k-points): 29 s on 4 vCPUs (AMD EPYC).", "Together these used 11 vCPU-minutes."]}}